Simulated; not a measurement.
{"formula": "Rb2CeBr8", "space_group": "C2/m", "property": "relaxed structure and formation energy", "method": {"name": "r²SCAN+rVV10", "program": "dft", "known_error": "On layered crystals in our tests, it missed measured formation enthalpies by 0.08 eV per atom and volumes by 1.9% on average. Its competing phases and elements may have used any of our builds. Put on one zero, their energies agreed within 0.13 meV per atom in nine of ten, but about one magnetic run in fifty ended in another state."}, "notes": ["The hull is built from a list of measured and predicted phases of these elements, in the same method. Most of those were relaxed by a learned potential and then loosely by DFT, which in a few left the potential's cell as it was.", "A label such as Br1 counts that element's sites, in the structure's order.", "The formation energy is relative to bcc Rb, fcc Ce and solid Br₂.", "Our list of phases has no other structure of this formula, so none was compared.", "r²SCAN leaves the 4f electron of trivalent Ce at the Fermi level, which can make an insulator a metal. A partly filled 4f shell has several states in r²SCAN, and a calculation can end in one that is up to 0.1 eV per atom above the lowest."], "caution": "Some of these results are doubtful; see the notes after them.", "values": {"formation_energy_eV_per_atom": -1.504, "energy_above_hull_meV_per_atom": 72, "cohesive_energy_eV_per_atom": 3.13, "band_gap_eV": 0.99, "gap_is_direct": true, "least_direct_gap_eV": 0.99, "density_g_per_cm3": 3.56, "volume_Å3_per_atom": 40.33, "magnetic_order": "none", "dimensions_of_bonding": 2, "is_polar": false, "nearest_neighbours_Å": {"Br–Br": 2.41, "Ce–Br": 2.78, "Rb–Br": 3.33}, "neighbours": {"Rb": "7 Br at 3.33 to 3.53 Å", "Ce": "6 Br (4 at 2.78 and 2 at 2.82 Å) [CeBr₆ octahedron, angles 85 to 95°]", "Br1": "1 Ce at 2.82 Å, 1 Br at 2.94 Å and 1 Rb at 3.39 Å", "Br2": "2 Br at 2.41 and 2.94 Å (179° apart) and 2 Rb at 3.33 and 3.44 Å", "Br3": "1 Ce at 2.78 Å and 2 Rb at 3.51 and 3.53 Å"}, "lowest_mixture_of_other_formulas": [{"formula": "Rb2CeBr6", "space_group": "P2_1/c", "share_of_atoms": 0.818, "formation_energy_eV_per_atom": -1.926, "structure_is_from": "Alexandria"}, {"formula": "Br2", "share_of_atoms": 0.182}], "energy_above_that_mixture_meV_per_atom": 72}, "structure": {"cell": {"a": 11.42, "b": 10.981, "c": 8.314, "beta": 121.68}, "sites": [["Rb", "4i", 0.2093, 0, 0.6189], ["Ce", "2a", 0, 0, 0], ["Br", "4i", 0.284, 0, 0.2748], ["Br", "4i", 0.4384, 0, 0.0816], ["Br", "8j", 0.0303, 0.1719, 0.7781]], "relaxed_in": "r²SCAN+rVV10", "before_relaxation": {"source": "a calculated one from the Alexandria database", "space_group": "C2/m", "cell": {"a": 12.006, "b": 11.907, "c": 8.302, "beta": 118.83}, "sites": [["Rb", "4i", 0.211, 0, 0.6212], ["Ce", "2a", 0, 0, 0], ["Br", "4i", 0.2661, 0, 0.2446], ["Br", "4i", 0.4353, 0, 0.0772], ["Br", "8j", 0.0224, 0.1602, 0.7708]]}}, "notes_on_the_results": {"notes": ["DFT reaches this structure both by itself and after a learned potential has taken the relaxation's first steps. No distortion of lower symmetry was looked for, except any that an order of spins or orbitals brings, so the crystal may be unstable against one.", "The strongest bonds, judged by their lengths, form layers, and the shortest contact between those is Br–Br at 3.75 Å.", "No moments survive from a start with parallel spins.", "The band gap is direct, at the zone-boundary point k = (0, 1, 0). Here k is in the reciprocal axes of the conventional cell.", "At its size, the gap in r²SCAN+rVV10 is typically 20 to 40% too narrow, by our tests, and can be under half the real one.", "Its Ce comes out tetravalent, with no moment, which is doubtful in a compound without N, O, F or Cl: in our tests Ce was trivalent in all 30 such compounds that had a gap and a measured structure, though most of their formulas ask for that. So the real crystal, if it exists, may have moments on Ce, and then a narrower gap or none, whatever the method's usual error."]}, "run_times": {"relaxation_and_ground_state": ["The learned potential PET-MAD, first guess at the structure, which DFT may not use (11 atoms): 8 s on 4 vCPUs (AMD EPYC).", "r²SCAN+rVV10 single point, 2 runs (11 atoms, 24 k-points, spin-polarised): 8 to 25 s each on 4 vCPUs.", "r²SCAN+rVV10 single point, 2 runs (11 atoms, 96 k-points): 11 s each on 16 vCPUs (Intel Xeon).", "r²SCAN+rVV10 relaxation, 4 runs (11 atoms): from 9 s (48 k-points, 2 steps) to 19 s (24 k-points, 9 steps) on 16 vCPUs, summing to 57 s.", "r²SCAN+rVV10 relaxation (11 atoms, 12 k-points, 8 steps): 32 s on 4 vCPUs (Intel Xeon).", "r²SCAN+rVV10 single point with band energies (11 atoms, 24 k-points, bands at 69 k-points): 7 s on 16 vCPUs (AMD EPYC).", "r²SCAN+rVV10 single point with band energies (11 atoms, 24 k-points, bands at 22 k-points): 22 s on 4 vCPUs (Intel Xeon).", "Together these used 29 vCPU-minutes."]}}